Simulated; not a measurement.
{"formula": "Ag2GaBSe4", "space_group": "I-4", "property": "piezoelectric response", "method": {"name": "r²SCAN, from the Berry phases and stresses of strained cells, the Born charges and the vibrations at Γ, at 0 K", "program": "dft", "known_error": "In our tests of r²SCAN on three crystals like wurtzite, d₃₃ was 2 to 20% from the measured one, and a soft crystal's coefficients, or those whose electrons' and atoms' parts largely cancel, can be much further off."}, "notes": ["The coefficients are the independent ones of one domain, in Voigt's notation, with x along a and y in the plane of a and b. e is for a held strain, and d for a free crystal.", "The remaining notes are on the crystal's structure and ground state.", "r²SCAN puts Cu's and Ag's filled d levels too high, so such a compound's gap is typically 0.6 to 1.1 eV too narrow, and can close."], "caution": "Some of these results are doubtful; see the notes after them.", "values": {"largest_longitudinal_e_C_per_m2": 0.33, "largest_longitudinal_d_pC_per_N": null, "largest_shear_d_pC_per_N": null, "size_of_hydrostatic_d_pC_per_N": 0.0, "largest_longitudinal_g_mV_m_per_N": null, "largest_thickness_coupling_k2_percent": null, "largest_shear_thickness_coupling_k2_percent": null, "largest_clamped_film_e31f_C_per_m2": null, "largest_harvesting_figure_GPa": null, "e_C_per_m2": {"e14": 0.46, "e15": -0.03, "e31": -0.08, "e36": -0.07}, "d_pC_per_N": null, "elastic_constants_GPa": {"C11": 93.6, "C12": 56.4, "C13": 57.2, "C33": 76.3, "C44": 9.6, "C66": 29.4, "C16": 0.3}}, "structure": {"cell": {"a": 5.883, "c": 10.154}, "sites": [["Ag", "2a", 0, 0, 0], ["Ag", "2c", 0, 0.5, 0.25], ["Ga", "2b", 0, 0, 0.5], ["B", "2d", 0, 0.5, 0.75], ["Se", "8g", 0.1935, 0.2786, 0.6366]], "relaxed_in": "r²SCAN", "starting_structure": "a calculated one from the Alexandria database"}, "ground_state": {"method": "r²SCAN", "program": "dft", "energy_above_hull_meV_per_atom": 29, "magnetic_order": "none"}, "notes_on_the_results": {"notes": ["Strain coefficients, for a free crystal, as calculated but too unsure to count: d₁₄ = 47.7, d₁₅ = −3.0, d₃₁ = −2.1 and d₃₆ = −2.3 pC/N.", "The longitudinal e is largest in size along (x, y, z) = (0.53, 0.62, 0.58), at +0.33 C/m². Of that, −0.64 comes from the electrons with the atoms held, and +0.97 from the atoms' shifts.", "The coupling k² of a plate's longitudinal thickness vibration is too unsure to count as a result, since a strain or a vibration is so soft that a small error in its stiffness would change it by more than a quarter. A shear thickness vibration's k² is too unsure to count as a result, since a small error in the forces would change it by more than a quarter.", "A clamped film's transverse coefficient e₃₁,f is too unsure to count as a result, since a small error in the forces would change it by more than a quarter.", "The strain coefficients d are too unsure to count one by one, since together they would change by more than a quarter with C₁₁, C₂₂, … C₆₆ each 1 GPa stiffer and the vibrations stiffer by their likely error. Most of that change comes from the vibrations, the lowest of which is at 22 cm⁻¹. So stiffened, the largest longitudinal d would be 8.3 pC/N, a plate's largest voltage coefficient g would be 83.5 mV m/N and the largest shear coefficient would be 22.7 pC/N. The crystal isn't polar, so an equal pressure on all sides gives no polarisation.", "Those oversensitive figures came out as follows: the longitudinal k² 1.2%, the shear k² 18.4%, e₃₁,f 0.65 C/m², e₃₁,f²/ε 4.3 GPa, the largest longitudinal d 18.0 pC/N, a plate's largest g 165.5 mV m/N and the largest shear coefficient 47.8 pC/N."]}, "run_times": {"this_property": ["r²SCAN DFPT Γ-point phonons, permittivity and Born charges with their ground state (8 atoms, 128 k-points, 432-point k-mesh for the density and further k-points of its own for the field's response): 77 s on 16 vCPUs (AMD EPYC).", "r²SCAN single point with Berry-phase polarisation, 5 runs (8 atoms, 6×6×6 k-mesh): 34 to 76 s each on 4 vCPUs (AMD EPYC), summing to 4.9 min.", "Together these used 40 vCPU-minutes."]}}